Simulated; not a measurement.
{"formula": "Sr2Ag2Zn3", "space_group": "C2/m", "property": "electric field gradients and quadrupole couplings", "method": {"name": "r²SCAN", "program": "dft", "known_error": "In our tests on 74 crystals, 83 quadrupole couplings of various elements lay typically 10% from the measured ones, and within 25% four times in five, though small ones can be far off."}, "notes": ["The gradients are for atoms at rest. Vzz is the tensor's principal value of largest size. A coupling is the size of eQVzz/h, for the isotope's tabulated quadrupole moment Q (Stone, IAEA, INDC(NDS)-0833, 2021). A site's number counts its element's sites in the structure's order."], "caution": "Some of these results are doubtful; see the notes after them.", "values": {"sites": {"Sr": {"Vzz_1e21_V_per_m2": -2.5, "asymmetry": 0.68, "isotope": "87Sr", "quadrupole_coupling_size_MHz": 18.4, "highest_NQR_line_MHz": 2.95}, "Ag": {"Vzz_1e21_V_per_m2": 10.0, "asymmetry": 0.73}, "Zn1": {"Vzz_1e21_V_per_m2": 4.76, "asymmetry": 0.24, "Vzz_axis": "at 81° to its shortest bond (to Zn)", "isotope": "67Zn", "quadrupole_coupling_size_MHz": 14.0, "highest_NQR_line_MHz": 4.17}, "Zn2": {"Vzz_1e21_V_per_m2": 5.41, "asymmetry": 0.84, "Vzz_axis": "at 75° to its shortest bond (to Zn)", "isotope": "67Zn", "quadrupole_coupling_size_MHz": 16.0, "highest_NQR_line_MHz": 4.33}}}, "structure": {"cell": {"a": 11.286, "b": 4.562, "c": 6.996, "beta": 105.99}, "sites": [["Sr", "4i", 0.3215, 0, 0.2767], ["Ag", "4i", 0.4087, 0, 0.8073], ["Zn", "2a", 0, 0, 0], ["Zn", "4i", 0.052, 0, 0.3679]], "relaxed_in": "r²SCAN", "starting_structure": "a calculated one from the Alexandria database"}, "ground_state": {"method": "r²SCAN", "program": "dft", "energy_above_hull_meV_per_atom": 38, "magnetic_order": "none"}, "notes_on_the_results": {"notes": ["At Sr and Ag, a coarser mesh of k-points may change the gradient by up to a quarter, or by 0.04 × 10²¹ V/m² where it is small.", "Where the asymmetry is near 1, Vzz's sign and axis say little."]}, "run_times": {"this_property": ["r²SCAN single point with electric field gradients, 2 runs (7 atoms): 20 s (1,323 k-points) and 28 s (2,160 k-points) on 16 vCPUs (AMD EPYC)."]}}